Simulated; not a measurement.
{"formula": "NaAgPdSe2", "space_group": "Cmc2_1", "property": "refractive index and optical absorption", "method": {"name": "r²SCAN by independent particles, moved to HSE06's gap, without excitons, local fields, phonons or spin–orbit coupling", "program": "dft", "known_error": "In our tests on 54 crystals with direct gaps over 1.2 eV, it missed the refractive index measured below the gap by 3% on average, while Abbe numbers were about a quarter too high, and absorption near the edge was often only half the measured."}, "notes": ["The onsets share the error of HSE06's gap. In our tests on nine compounds of Pd, Pt or Ir without moments, none an oxide, fluoride or chloride, HSE06 missed the measured gap by 0.3 eV on average, either way.", "Coordinates of k are in the reciprocal axes of the conventional cell.", "The remaining notes are on the crystal's structure and ground state.", "r²SCAN puts Cu's and Ag's filled d levels too high, so such a compound's gap is typically 0.6 to 1.1 eV too narrow, and can close."], "values": {"refractive_index_at_long_wavelengths": 3.37, "electronic_permittivity": 11.4, "refractive_index_at_589_nm": 3.84, "refractive_index_at_589_nm_by_polarisation": {"along a": 4.44, "along b": 3.67, "along c": 3.33}, "birefringence_at_long_wavelengths": 0.517, "birefringence_at_589_nm": 1.103, "abbe_number": null, "onset_of_direct_absorption_at_1_per_μm_eV": 1.41, "onset_above_band_gap_eV": 0.88, "onset_of_direct_absorption_at_10_per_μm_eV": 1.78, "direct_absorption_at_589_nm_per_μm": 48, "efficiency_of_an_ideal_solar_cell_0.5_μm_thick_by_direct_absorption_percent": 7.4}, "structure": {"cell": {"a": 3.681, "b": 10.956, "c": 10.366}, "sites": [["Na", "4a", 0, 0.1726, 0], ["Ag", "4a", 0, 0.4403, 0.2275], ["Pd", "4a", 0, 0.1377, 0.3408], ["Se", "4a", 0, 0.2607, 0.718], ["Se", "4a", 0, 0.4563, 0.9675]], "relaxed_in": "r²SCAN", "starting_structure": "a calculated one, made by putting other elements into a structure from the Materials Project or the Crystallography Open Database and relaxing it with the learned potential PET-OMat"}, "ground_state": {"method": "r²SCAN", "program": "dft", "energy_above_hull_meV_per_atom": 20, "magnetic_order": "none"}, "notes_on_the_results": {"notes": ["Every transition is moved up by 0.60 eV, which makes the least direct gap 1.41 eV, as in HSE06. The band gap in HSE06 is 0.53 eV, and without phonons nothing is absorbed between the two.", "The transition across r²SCAN's least direct gap, at a point near k = (0.25, 0.5, 0), is weak: its Kane energy 2|p|²/m is 0.44 eV, as a mean over polarisations (0.08 along a, 1.1 along b and 0.16 along c). The first transition at that point whose mean Kane energy is 1 eV or more lies 0.68 eV higher.", "The polarisations' onsets lie close together: their spread, from where one reaches 1 per μm to where all do, is 0.04 eV.", "Up to 8 eV, the mean ε₂, smoothed by 0.1 eV, has peaks of 16 at 2.0 eV and 8.3 at 4.5 eV.", "Light of 589 nm lies above the direct gap, so the index there is the real part of a complex one, which we haven't tested and which can change fast with the wavelength. The mean index doesn't rise from 656 nm to 486, where it is 4.77 and 3.46, so it has no Abbe number.", "Sunlight (AM1.5G) offers 65.8 mA/cm² above the band gap of 0.53 eV, of which a film 500 nm thick on a mirror, with no reflection at its front, absorbs 32.2 by direct transitions. With only the radiative loss of a perfect absorber with that gap, a film's efficiency would be 7.4%. With so indirect a gap a real film also absorbs with a phonon's help, as silicon does, and could be far more efficient."]}, "run_times": {"this_property": ["HSE06 single point with band energies (10 atoms, 96 k-points, bands at 2 k-points): 76 s on 16 vCPUs (Intel Xeon).", "HSE06 single point (10 atoms, 96 k-points): 44 s on 16 vCPUs (Intel Xeon).", "r²SCAN single point with independent-particle optics (10 atoms, 180 k-points, 90-point k-mesh for the optics, 129 bands, k·p interpolation between the k-points): 1.9 min on 4 vCPUs (Intel Xeon).", "r²SCAN single point with independent-particle optics (10 atoms, 180 k-points, 1 k-point for the optics, 25 empty bands): 73 s on 4 vCPUs (Intel Xeon).", "Together these used 44 vCPU-minutes."]}}